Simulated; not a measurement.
{"formula": "Zr2Ni2In", "space_group": "P4/mbm", "property": "electric field gradients and quadrupole couplings", "method": {"name": "r²SCAN", "program": "our DFT code", "known_error": "In our tests on 74 crystals, 83 quadrupole couplings of various elements lay typically 10% from the measured ones, and within 25% four times in five, though small ones can be far off."}, "notes": ["The gradients are for atoms at rest. Vzz is the tensor's principal value of largest size. A coupling is the size of eQVzz/h, for the isotope's tabulated quadrupole moment Q (Stone, IAEA, INDC(NDS)-0833, 2021).", "Spin–orbit coupling is left out, which can move the gradients at and beside In. In our tests it moved some heavy elements' by next to nothing, and Bi's in Bi₂Se₃ by over half.", "The gradient at Ni is less sure than the known error says. In our repeats of gradients over 0.3 × 10²¹ V/m² that passed our other checks, our DFT code's and VASP's sizes differed by over a quarter at 17 of 48 sites of Ni and 12 of 44 of Ir, against 4% of all others."], "caution": "Some of these results are doubtful; see the notes after them.", "structure": {"cell": {"a": 7.178, "c": 3.323}, "sites": [["Zr", "4g", 0.1678, 0.6678, 0], ["Ni", "4h", 0.3752, 0.8752, 0.5], ["In", "2b", 0, 0, 0.5]], "relaxed_in": "r²SCAN", "starting_structure": "a calculated one from the Materials Project"}, "values": {"sites": {"Zr": {"Vzz_1e21_V_per_m2": 5.97, "asymmetry": 0.59, "isotope": "91Zr", "quadrupole_coupling_size_MHz": 25.4, "highest_NQR_line_MHz": 7.19}, "Ni": {"Vzz_1e21_V_per_m2": 4.99, "asymmetry": 0.65, "isotope": "61Ni", "quadrupole_coupling_size_MHz": 19.6, "highest_NQR_line_MHz": 10.4}, "In": {"Vzz_1e21_V_per_m2": 11.4, "asymmetry": 0.0, "Vzz_axis": "along c", "isotope": "115In", "quadrupole_coupling_size_MHz": 213, "highest_NQR_line_MHz": 35.5}}}, "ground_state": {"method": "r²SCAN", "program": "our DFT code", "energy_above_hull_meV_per_atom": 0, "magnetic_order": "none"}, "notes_on_the_results": {"notes": ["By Löwdin's projections, In's p orbital along the axis of Vzz holds 0.76 electrons, and the two across it 0.96 each on average. These counts move charge from anions to cations, so they compare only between sites with like neighbours, and to about 0.03 electron. In our tests such counts followed large changes of a gradient, but not always those of about 10%.", "At Zr and Ni, a coarser mesh of k-points may change the gradient by up to a quarter, or by 0.04 × 10²¹ V/m² where it is small."]}, "run_times": {"this_property": ["Our DFT code, r²SCAN single point with electric field gradients (10 atoms, 2,176 k-points): 17 s on 16 vCPUs (AMD EPYC).", "Our DFT code, r²SCAN single point with electric field gradients (10 atoms, 1,078 k-points): 22 s on 4 vCPUs (AMD EPYC).", "Our DFT code, r²SCAN single point (10 atoms, 500 k-points): 23 s on 4 vCPUs (AMD EPYC).", "Together these used 7.5 vCPU-minutes."]}}